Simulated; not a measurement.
{"formula": "BaIr3Zn2", "space_group": "P6/mmm", "property": "Bader charges", "method": {"name": "r²SCAN, with Bader's analysis of the density", "program": "our DFT code", "known_error": "In our tests on over 100 crystals, our DFT code's and VASP's mean charges of an element differed by 0.01 e in the median, and by about 0.3 e at most, in perchlorates, where our DFT code's match a calculation with all the electrons."}, "notes": ["A Bader charge is not an oxidation state: in a salt it's usually smaller, and in an alloy it also counts how the atoms share the space.", "Our own script averages the atoms' charges, and gives any maximum of the density on a bond between two like atoms of a non-metal or metalloid to those atoms.", "Electrons between the atoms, as in an electride, count as an atom's unless the density has a maximum there.", "The values leave out spin–orbit coupling."], "caution": "The crystal's structure or ground state is in some doubt; see the notes after the results.", "structure": {"cell": {"a": 5.549, "c": 4.071}, "sites": [["Ba", "1a", 0, 0, 0], ["Ir", "3g", 0.5, 0, 0.5], ["Zn", "2c", "1/3", "2/3", 0]], "relaxed_in": "r²SCAN", "starting_structure": "a calculated one from the Alexandria database"}, "values": {"mean_charges_e": {"Ba": 1.28, "Ir": -0.69, "Zn": 0.4}, "mean_basin_volumes_Å3": {"Ba": 22.1, "Ir": 20.9, "Zn": 11.8}}, "ground_state": {"method": "r²SCAN", "program": "our DFT code", "energy_above_hull_meV_per_atom": 86, "magnetic_order": "ferromagnetic"}, "notes_on_the_results": {"notes": ["The remaining notes are on the crystal's structure and ground state.", "DFT often gives a metal weak moments that the real one lacks, so this one's may not be real.", "The moments vanish in a run with spin–orbit coupling, so the magnetic order that is given may exist only without it."]}, "run_times": {"this_property": ["Our DFT code, r²SCAN single point with Bader charges (6 atoms, 972 k-points, spin-polarised): 57 s on 4 vCPUs (AMD EPYC)."]}}